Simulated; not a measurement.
{"fragment": "N2", "formula": "N2", "face": "IrSi(011)", "about": "Part of a network of reactions for the thermal atomic layer deposition of IrSi on itself. The slab was cut from the crystal at rev-vdW-DF2's lattice (a = 5.556, b = 3.295, c = 6.265 Å), and is 7.4 Å thick, with its lowest 50% of atoms held and Si outermost. In rev-vdW-DF2 it had the lowest surface energy, by only 1 to 3%, of 38 endings of 9 low-index faces that aren't polar, each in its smallest cell, at chemical potentials midway between those of the film's equilibria with its two neighbouring solids. In rev-vdW-DF2's tests of this slab with Cl, CO and an adatom, a finer k-mesh than the energies' moved an energy of adsorption by up to 0.03 eV (1.6%), and more held layers by 0.07 eV (4.1%), where the percentages are of those energies' mean size.", "method": "Plane-wave PAW DFT. rev-vdW-DF2 made the structures and vibrations, from starts that learned potentials proposed, and r²SCAN+rVV10, optB88-vdW and RPBE are single points on those structures. optB88-vdW is close kin to rev-vdW-DF2, so their agreement shows little, and RPBE has no dispersion, so it binds large fragments too weakly. A star marks what is adsorbed. Each fragment is alone in its cell on a clean face, where a film that grows is crowded and rough. Energies are electronic, with no zero-point energy unless they say so. The slab is Ir48Si48, with its lowest 48 atoms held, in a cell of 1.57 nm² by 25 Å, with a dipole correction. Its k-mesh is 2×2 shifted for structures and 2×2 shifted for energies, which are extrapolated from a Gaussian smearing of 0.2 eV. Each energy had a search for lower electronic states. rev-vdW-DF2's also tested for a magnet, and the other methods have spin only where it found one. Free molecules and solids were relaxed in rev-vdW-DF2 too, in cells and meshes of their own, and each method has one cutoff for them and the slab. Atoms count as bonded within 1.22 times the sum of their covalent radii plus 0.1 Å, and hollows of different stacking aren't told apart. Wavenumbers are with the slab held still, so by the reduced mass the stretch of a bond to one of its atoms is too low, by up to about half where that atom is much the lighter.", "search": "The learned potential PET-MAD relaxed 40 starts, which were made by docking it at random sites. It then tried 16 changes to the lowest. Another learned potential relaxed 48 more starts. DFT relaxed 5 of the proposed structures.", "known_errors": ["Against 9 binding energies of H, O and small molecules on Ru, Rh and Ir, derived from measurements, the mean absolute error was 0.33 eV (29% of the mean size) in rev-vdW-DF2, 0.49 (43%) in r²SCAN+rVV10, 0.33 (29%) in optB88-vdW and 0.29 (25%) in RPBE. In rev-vdW-DF2, all of them were too strong. RPBE's error is mostly that of NH₃ and two alkanes, which it binds too weakly or not at all. In rev-vdW-DF2, 7 differences between them of over 0.2 eV (0.61 on average) were 25% off, and 100% had the right sign. So rev-vdW-DF2 missed our pass mark (0.2 eV and 25%, with differences under 50% off and 85% right in sign). Trends between faces are barely tested. No measured case had a halogen, a precursor or a large ligand, or was on Mo or a compound.", "A random 75 early fragments were searched again, about three times as hard and from another seed. In rev-vdW-DF2 that found a state over 0.1 eV lower (3% of a mean formation energy) in 6 of them, by at most 0.8 eV. The larger ones among them had had about 50 to 65 starts on PET-MAD, where later ones have 112."], "adsorption_energy_eV": {"reaction": "N2(g) → N2*", "rev-vdW-DF2": -0.12, "r²SCAN+rVV10": -0.15, "optB88-vdW": -0.15, "RPBE": 0.05, "range": "0.20 eV, 170% of their mean size (0.03 eV without RPBE)", "signs": "differ, but only by RPBE's"}, "formation_energy_eV": {"reaction": "2 NH3(g) → N2* + 3 H2(g)", "rev-vdW-DF2": 1.57, "r²SCAN+rVV10": 1.84, "optB88-vdW": 1.4, "RPBE": 1.66, "range": "0.44 eV, 27% of their mean size (0.44 eV without RPBE)", "signs": "agree"}, "desorption": {"about": "Whole, by detailed balance with an ideal gas, assuming that every collision sticks with no barrier, on 15 sites a nm². It may react sooner. The adsorbate's atoms vibrate harmonically on a rigid slab, with imaginary modes and those under 50 cm⁻¹ raised to that, which understates the entropy of what is loosely bound.", "°C": [200, 300, 400], "rev-vdW-DF2_zero_point_change_on_adsorbing_eV": 0.02, "free_energy_of_adsorption_at_10_Pa_eV": {"rev-vdW-DF2": [0.75, 0.92, 1.09], "r²SCAN+rVV10": [0.72, 0.89, 1.06], "optB88-vdW": [0.72, 0.89, 1.06]}, "log10_rate_constant_per_s": {"rev-vdW-DF2": [12.2, 12.3, 12.3], "r²SCAN+rVV10": [11.8, 12.0, 12.0], "optB88-vdW": [11.9, 12.0, 12.0], "range": [0.4, 0.3, 0.3]}, "unbound_at_this_structure_or_too_weakly_bound_for_a_rate_in": ["RPBE"]}, "in_rev-vdW-DF2": {"bonded": "no bond to the slab", "bonds_to_the_slab_Å": "none, and the nearest contact is 3.60 Å", "own_bonds_Å": {"N1–N2": 1.1}, "bader_charge_e": -0.03, "bader_charges_e": {"N1": -0.01, "N2": -0.02}, "work_function_eV": {"clean": 4.95, "with_it": 4.93}, "largest_move_of_a_slab_atom_Å": 0.01, "wavenumbers_cm-1": "7i 22 22 48 74 2343", "poses_and_their_eV_above_it_on_the_structures_mesh": [["no bond to the slab", 0.0], ["N to 1 Ir", 0.02]], "structure_Å": "N1 0.00 0.00 2.99; N2 0.85 -0.69 2.99"}, "run_times": ["a search for a fragment's poses with the learned potential PET-MAD (98 atoms): 173 s on 16 vCPUs (AMD EPYC).", "relaxations with a learned potential, and not DFT (98 atoms): 6 s on one shared H100.", "rev-vdW-DF2 relaxation of a slab, 6 runs (96 to 98 atoms): 55 to 358 s each on 16 vCPUs (AMD EPYC, Intel Xeon).", "rev-vdW-DF2 single point on a slab, with a search for lower electronic states, 4 runs (96 to 98 atoms): 29 to 584 s each on 16 vCPUs (AMD EPYC, Intel Xeon).", "r²SCAN+rVV10 single point on a slab, with a search for lower electronic states, 2 runs (96 to 98 atoms): 116 to 134 s each on 16 vCPUs (AMD EPYC).", "optB88-vdW single point on a slab, with a search for lower electronic states, 2 runs (96 to 98 atoms): 31 to 105 s each on 16 vCPUs (AMD EPYC, Intel Xeon).", "RPBE single point on a slab, with a search for lower electronic states, 2 runs (96 to 98 atoms): 21 to 37 s each on 16 vCPUs (AMD EPYC, Intel Xeon).", "rev-vdW-DF2 force constants of an adsorbate by finite differences in the DFT code (98 atoms): 217 s on 16 vCPUs (AMD EPYC)."]}